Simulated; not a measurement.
{"formula": "BaCr5S8", "space_group": "C2/m", "property": "Bader charges", "method": {"name": "r²SCAN, with Bader's analysis of the density", "program": "our DFT code", "known_error": "In our tests on over 100 crystals, our DFT code's and VASP's mean charges of an element differed by 0.01 e in the median, and by about 0.3 e at most, in perchlorates, where our DFT code's match a calculation with all the electrons."}, "notes": ["Sites are numbered by element in the order of the structure's list, and are given only where an element's atoms differ by 0.05 e or more.", "A Bader charge is not an oxidation state: in a salt it's usually smaller, and in an alloy it also counts how the atoms share the space.", "Our own script averages the atoms' charges, and gives any maximum of the density on a bond between two like atoms of a non-metal or metalloid to those atoms.", "Electrons between the atoms, as in an electride, count as an atom's unless the density has a maximum there.", "The remaining notes are on the crystal's structure and ground state.", "Without a U, r²SCAN can turn an insulating sulfide or selenide with moments into a metal, as r²SCAN did GaV₄S₈ in our tests, though most such metals had no gap in HSE06 either.", "r²SCAN can give a metal moments that are too large, or that the real one lacks, and can choose the wrong order.", "r²SCAN's large moments on Cr made several metals' volumes over 5% too large in our tests.", "r²SCAN puts the magnetic metals Cr, Fe and Co too low in energy beside many of their compounds, so this crystal's energy above the hull may be too high."], "caution": "The crystal's structure or ground state is in some doubt; see the notes after the results.", "values": {"mean_charges_e": {"Ba": 1.51, "Cr": 1.37, "S": -1.05}, "charges_of_unlike_sites_e": {"S1": -1.01, "S2": -1.04, "S3": -1.05, "S4": -1.08}, "mean_basin_volumes_Å3": {"Ba": 25.6, "Cr": 9.8, "S": 23.0}}, "structure": {"cell": {"a": 17.494, "b": 3.574, "c": 8.576, "beta": 105.42}, "sites": [["Ba", "2a", 0, 0, 0], ["Cr", "2d", 0, 0.5, 0.5], ["Cr", "4i", 0.1568, 0, 0.4711], ["Cr", "4i", 0.2056, 0, 0.8384], ["S", "4i", 0.0739, 0, 0.653], ["S", "4i", 0.2642, 0, 0.3445], ["S", "4i", 0.3359, 0, 0.0136], ["S", "4i", 0.4182, 0, 0.6856]], "relaxed_in": "r²SCAN", "starting_structure": "a calculated one from the Alexandria database"}, "ground_state": {"method": "r²SCAN", "program": "our DFT code", "energy_above_hull_meV_per_atom": 23, "magnetic_order": "antiferromagnetic", "kind_of_order_is_decided_in_this_method": false}, "notes_on_the_results": {"notes": ["The remaining notes are on the crystal's structure and ground state.", "The magnetic order is undecided, since the lowest states are too close to rank with confidence.", "The ground state's Fermi level lies about 0.1 eV above a gap of about 0.9 eV, with 2 electrons between them for every 28 atoms."]}, "run_times": {"this_property": ["Our DFT code, r²SCAN single point with Bader charges (28 atoms, 225 k-points, spin-polarised): 74 s on 16 vCPUs (AMD EPYC)."]}}